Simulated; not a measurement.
{"material": "AlN with Zn on 16.7% of the cation sites and Si on 16.7% of the cation sites, as a (0001) film at -2% biaxial strain", "series": ["AlN with 8 X on cation sites and 8 Si on cation sites, in a cell of 48 formula units, as a film at -2% strain: the element X changes", "AlN with 8 Zn on cation sites and 8 X on cation sites, in a cell of 48 formula units, as a film at -2% strain: the element X changes", "AlN with n Zn on cation sites and n Si on cation sites, in a cell of 48 formula units, as a film at -2% strain: the number n changes", "AlN with 8 Zn on cation sites and 8 Si on cation sites, in a cell of 48 formula units, as a film: the strain changes"], "method": "Plane-wave PAW DFT in our DFT code, with static nuclei, in a neutral periodic cell of 48 formula units, Al32Zn8Si8N48. Structures were searched with the learned potential PET-MAD, which also proposed the steps, and relaxed on r²SCAN+rVV10's forces at the k-point (¼, ¼, ¼). Values in r²SCAN, PBEsol and LDA are each relaxed again in that functional, on its own lattice, and HSE06's are single points on the r²SCAN+rVV10 structures. Energies, gaps and charges are taken on four k-points that include Γ, after a search for lower electronic states, which also tries spin in the main method, and in the others if the gap is narrow. A gap is between the last filled and the first empty level there, a defect's included. The smooth cutoff is centred at 570 eV, or 510 eV in HSE06. The film is a bulk cell with no surfaces, whose plane is held at this strain from the same composition's stress-free wurtzite phase (positive is tensile). Its height is free. The cations are in one fixed quasi-random arrangement. Coordinations are Hoppe's effective ones, with their weighted bond lengths. The dopants' and vacancies' sites aren't searched again in the reversed state, so it can differ in energy. Uniform reversal is a climbing elastic band on which the columns of atoms along c are held in step. The atoms are otherwise free. A barrier is its top over the starting state. That top wasn't tested for a second unstable direction, so a lower way may lie beside it. The polarisation is half the charge that a reversal moves along c, by Berry phases. Those phases, and the images' and the reversed state's energies, are at (¼, ¼, ¼). The steepest slope is the field along c at which the band's own path would run downhill throughout. Nothing is relaxed in a field, so it only estimates the intrinsic coercive field. Real films switch by nuclei and moving walls, at lower fields. The free path holds no atoms, and its barrier depends on the cell's size. It was searched with PET-MAD, on which its way between the saddles rests. The other methods have only the saddle that is highest in the main one.", "known_errors": ["The checks against measurements give mean differences, for r²SCAN+rVV10 unless another method is named. Our marks were set beforehand. A value's is in brackets, and changes between compositions or stresses have to be within 50% of their size, with 80% going the right way.", "The polarisation, against the remanent one of AlScN, AlBN, AlYN, AlGdN, GaScN and ZnMgO films: 7% off on 15 values (mark 10%); the changes are 37% off; 6 of 6 go the right way. This met our marks.", "The steepest slope of a uniform reversal's energy against its polarisation, in stress-free cells, against alloy films' coercive fields: 4.0 times as large on 9 values (mark 50%). This missed our marks. In clamped AlScN it's 6 times. Films switch by nuclei and moving walls.", "That slope's relative changes, against those of coercive fields: the changes are 39% off; 12 of 14 go the right way. This met our marks.", "Barriers have no measured values. Other dopants weren't checked, nor the effects of vacancies.", "VASP's r²SCAN+rVV10 differs by 1% on 6 barriers (of 228 meV per formula unit on average).", "In undoped crystals, on 24 barriers (of 409 meV per formula unit on average), the differences from the RPA are 3% for r²SCAN+rVV10, 4% for r²SCAN, 8% for PBEsol, 4% for LDA and 2% for HSE06.", "The free path is searched twice, the second time harder, and the lower sound one is kept. ", "Our DFT code warns that the Berry phases' mesh is coarse, but 2×2×4 k-points changed 7 polarisations by 0.2% at most.", "Another quasi-random arrangement of the dopants changed 12 uniform barriers by 4% on average, and 19 meV per formula unit at most."], "starting_state": {"r²SCAN+rVV10": {"a_A": 3.036, "c_A": 5.052, "c_over_a": 1.664, "mean_u": 0.3739, "least_and_most_buckling_of_a_column_A": [0.54, 0.74], "volume_per_cation_site_A3": 20.16, "by_element": {"Al": {"coordination": 3.9, "bond_A": 1.863, "bader_charge_e": 2.5}, "Zn": {"coordination": 3.9, "bond_A": 1.986, "bader_charge_e": 1.11}, "Si": {"coordination": 3.9, "bond_A": 1.754, "bader_charge_e": 3.16}, "N": {"coordination": 3.7, "bond_A": 1.85, "bader_charge_e": -2.38}}, "mean_stress_in_the_plane_GPa": -10.1}, "gap_eV": {"r²SCAN+rVV10": 3.14, "HSE06": 4.02}}, "uniform_reversal": {"by the layered hexagonal structure": {"motion": "Each buckled layer flattens, and buckles the other way.", "barrier_meV_per_formula_unit": {"r²SCAN+rVV10": 633.4, "r²SCAN": 626.3, "PBEsol": 599.4, "LDA": 621.0, "HSE06": 632.7}, "polarisation_uC_per_cm2": {"r²SCAN+rVV10": 147.4, "r²SCAN": 146.9, "PBEsol": 146.9, "LDA": 149.6}, "steepest_slope_as_a_field_there_and_back_MV_per_cm": {"r²SCAN+rVV10": [54.4, 56.0], "r²SCAN": [54.6, 56.3], "PBEsol": [49.9, 51.4], "LDA": [51.9, 53.6]}, "reversed_state's_energy_meV_per_formula_unit": {"r²SCAN+rVV10": 0.2, "r²SCAN": 0.3, "PBEsol": 0.4, "LDA": 0.5}, "r²SCAN+rVV10": {"anions'_mean_travel_against_the_cations_A": 1.273, "effective_charge_of_an_anion_over_that_travel_e": -2.91, "images": {"charge_switched_uC_per_cm2": [0.0, 4.1, 15.4, 38.4, 72.2, 110.5, 150.5, 187.6, 223.0, 255.9, 278.7, 290.6, 294.9], "energy_meV_per_formula_unit": [0.0, 17.6, 83.9, 237.1, 445.2, 588.5, 633.6, 591.1, 455.9, 248.7, 90.8, 19.7, 0.2], "largest_force_left_eV_per_A": 0.06}}, "top": {"r²SCAN+rVV10": {"a_A": 3.036, "c_A": 4.932, "c_over_a": 1.624, "mean_u": 0.5028, "least_and_most_buckling_of_a_column_A": [-0.03, -0.01], "volume_per_cation_site_A3": 19.68, "by_element": {"Al": {"coordination": 3.3, "bond_A": 1.791, "bader_charge_e": 2.51}, "Zn": {"coordination": 3.1, "bond_A": 1.884, "bader_charge_e": 1.11}, "Si": {"coordination": 3.3, "bond_A": 1.683, "bader_charge_e": 3.15}, "N": {"coordination": 3.3, "bond_A": 1.78, "bader_charge_e": -2.39}}, "mean_stress_in_the_plane_GPa": -33.7}, "gap_eV": {"r²SCAN+rVV10": 2.73, "HSE06": 3.54}}}}, "lowest_free_path_found": {"search": "PET-MAD relaxed 10 paths, towards 1 reversed state. The one that was kept, by its r²SCAN+rVV10 top, began as the route by the layered hexagonal structure, taken by single columns. It has 19 high summits in PET-MAD, of which r²SCAN+rVV10 refined 1.", "barrier_meV_per_formula_unit": {"r²SCAN+rVV10": 97.4, "r²SCAN": 92.9, "PBEsol": 94.8, "LDA": 99.3, "HSE06": 93.9}, "r²SCAN+rVV10": {"barrier_eV_per_cell": 4.68, "barrier_over_the_lowest_uniform_one": 0.15, "columns_at_the_top": {"under a fifth of the way": 7, "on their way": 1, "over four fifths of the way": 16}}, "top": {"r²SCAN+rVV10": {"a_A": 3.036, "c_A": 5.151, "c_over_a": 1.697, "mean_u": 0.5525, "least_and_most_buckling_of_a_column_A": [-0.79, 0.75], "volume_per_cation_site_A3": 20.56, "by_element": {"Al": {"coordination": 3.9, "bond_A": 1.861, "bader_charge_e": 2.5}, "Zn": {"coordination": 3.7, "bond_A": 1.972, "bader_charge_e": 1.1}, "Si": {"coordination": 3.8, "bond_A": 1.742, "bader_charge_e": 3.16}, "N": {"coordination": 3.7, "bond_A": 1.843, "bader_charge_e": -2.38}}, "mean_stress_in_the_plane_GPa": -10.8}, "gap_eV": {"r²SCAN+rVV10": 2.94, "HSE06": 3.82}}}, "changes": {"from": "AlN with Zn on 16.7% of the cation sites and Si on 16.7% of the cation sites, as a (0001) film at 0% biaxial strain", "the barrier to uniform reversal by the layered hexagonal structure, in meV per formula unit": {"r²SCAN+rVV10": 124.0, "r²SCAN": 115.3, "PBEsol": 129.4, "LDA": 137.1, "HSE06": 122.5, "methods_agree_on_the_sign": "yes"}, "the barrier on the lowest free path found, in meV per formula unit": {"r²SCAN+rVV10": 4.4, "r²SCAN": 3.3, "PBEsol": 4.2, "LDA": 5.3, "HSE06": 3.3, "methods_agree_on_the_sign": "yes"}, "the polarisation that reverses by the layered hexagonal structure, in μC/cm²": {"r²SCAN+rVV10": 9.2, "r²SCAN": 9.2, "PBEsol": 9.5, "LDA": 9.8, "methods_agree_on_the_sign": "yes"}}, "r²SCAN+rVV10_structure_at_the_top_by_the_layered_hexagonal_structure": {"cell_A": [[9.108, 0.0, 0.0], [0.0, 10.517, 0.0], [0.0, 0.0, 9.864]], "fractional_positions": {"Al": "0.0119 0.9977 0.0017; 0.1750 0.2525 0.0109; 0.9946 0.1688 0.2173; 0.9942 0.9998 0.4378; 0.1700 0.2555 0.4279; 0.0045 0.1621 0.7200; 0.1569 0.4101 0.7018; 0.9935 0.6704 0.2554; 0.1767 0.9135 0.2495; 0.0000 0.5006 0.4683; 0.9928 0.6695 0.6807; 0.1612 0.9222 0.6838; 0.3452 0.1632 0.2350; 0.4993 0.4184 0.2021; 0.4920 0.2552 0.5056; 0.3281 0.4986 0.9153; 0.4960 0.7465 0.9484; 0.4990 0.9180 0.1744; 0.5036 0.7458 0.4962; 0.5071 0.9214 0.7594; 0.8419 0.2534 0.9566; 0.6613 0.1720 0.2412; 0.6606 0.9937 0.4548; 0.8350 0.2419 0.4783; 0.6702 0.1573 0.6914; 0.8386 0.4127 0.6828; 0.6732 0.4845 0.9376; 0.8250 0.9134 0.1811; 0.6549 0.5050 0.5034; 0.8190 0.7600 0.4791; 0.6786 0.6689 0.7596; 0.8351 0.9221 0.7627", "Zn": "0.1688 0.4297 0.2279; 0.3204 0.0055 0.9477; 0.3436 0.0012 0.4845; 0.3192 0.1552 0.6896; 0.5028 0.4167 0.7270; 0.3314 0.6830 0.7218; 0.6650 0.0234 0.9806; 0.8454 0.7455 0.9578", "Si": "0.0081 0.4963 0.9686; 0.1681 0.7427 0.9525; 0.1695 0.7487 0.4776; 0.4948 0.2503 0.9250; 0.3402 0.6664 0.2206; 0.3320 0.5018 0.5140; 0.8226 0.4199 0.2600; 0.6671 0.6611 0.1777", "N": "0.0010 0.9923 0.2159; 0.1699 0.2499 0.2157; 0.0038 0.1682 0.4411; 0.1761 0.4222 0.4789; 0.0001 0.9995 0.7265; 0.1588 0.2512 0.7261; 0.0022 0.1677 0.9991; 0.1604 0.4174 0.9529; 0.9800 0.5006 0.2564; 0.1788 0.7392 0.2572; 0.9986 0.6754 0.4644; 0.1597 0.9082 0.4598; 0.9979 0.5040 0.6846; 0.1557 0.7543 0.6771; 0.0208 0.6519 0.9743; 0.1592 0.8922 0.9764; 0.3335 0.9971 0.2093; 0.5032 0.2570 0.2169; 0.3356 0.1750 0.4458; 0.4869 0.4254 0.4738; 0.3326 0.9825 0.7253; 0.5022 0.2406 0.7180; 0.3463 0.1805 0.9820; 0.4941 0.4127 0.9575; 0.3441 0.5138 0.2209; 0.5033 0.7399 0.2014; 0.3298 0.6598 0.4728; 0.5037 0.9025 0.4613; 0.3217 0.5022 0.7104; 0.5135 0.7503 0.7485; 0.3230 0.6631 0.9719; 0.5032 0.9117 0.9749; 0.6654 0.0036 0.2261; 0.8280 0.2640 0.2346; 0.6602 0.1671 0.4789; 0.8223 0.4156 0.4720; 0.6710 0.9945 0.7114; 0.8373 0.2471 0.7025; 0.6627 0.1980 0.9568; 0.8517 0.4227 0.9739; 0.6730 0.5028 0.2141; 0.8199 0.7436 0.2177; 0.6652 0.6625 0.4607; 0.8329 0.9218 0.4668; 0.6828 0.5027 0.7296; 0.8362 0.7553 0.7210; 0.6621 0.6525 0.9788; 0.8385 0.9222 0.9795"}}, "run_times": ["one route's r²SCAN+rVV10 relaxations and elastic bands in our DFT code, with starts and steps from PET-MAD (96 atoms): 1,014 s on 8 vCPUs (AMD EPYC 9755).", "a search for paths with PET-MAD, and its r²SCAN+rVV10 saddles in our DFT code, 2 runs (96 atoms): 2,317 to 7,248 s each on 16 vCPUs (AMD EPYC 9755, Intel Xeon 6975P-C).", "r²SCAN+rVV10 single points in our DFT code, with a search for lower electronic states and Bader charges (96 atoms): 321 s on 8 vCPUs (AMD EPYC 9755).", "the phases, bands and saddle relaxed again in r²SCAN, in our DFT code, with steps from PET-MAD (96 atoms): 632 s on 8 vCPUs (AMD EPYC 9755).", "r²SCAN single points in our DFT code, with a search for lower electronic states (96 atoms): 66 s on 8 vCPUs (AMD EPYC 9755).", "the phases, bands and saddle relaxed again in PBEsol, in our DFT code, with steps from PET-MAD (96 atoms): 646 s on 8 vCPUs (AMD EPYC 9755).", "PBEsol single points in our DFT code, with a search for lower electronic states (96 atoms): 52 s on 8 vCPUs (AMD EPYC 9755).", "the phases, bands and saddle relaxed again in LDA, in our DFT code, with steps from PET-MAD (96 atoms): 528 s on 8 vCPUs (AMD EPYC 9755).", "LDA single points in our DFT code, with a search for lower electronic states (96 atoms): 40 s on 8 vCPUs (AMD EPYC 9755).", "HSE06 single points in our DFT code, with a search for lower electronic states (96 atoms): 23 s on one H100.", "r²SCAN+rVV10 single points in our DFT code, with a search for lower electronic states and Berry phases (96 atoms): 164 s on 8 vCPUs (AMD EPYC 9755).", "r²SCAN single points in our DFT code, with a search for lower electronic states and Berry phases (96 atoms): 155 s on 8 vCPUs (AMD EPYC 9755).", "PBEsol single points in our DFT code, with a search for lower electronic states and Berry phases (96 atoms): 118 s on 8 vCPUs (AMD EPYC 9755).", "LDA single points in our DFT code, with a search for lower electronic states and Berry phases (96 atoms): 75 s on 8 vCPUs (AMD EPYC 9755)."]}